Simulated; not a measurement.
{"formula": "YB3O6", "space_group": "Ibam", "property": "point defect", "of": {"defect": "Be on B's site", "site": ["B", "4b", 0.5, 0, 0.25]}, "method": {"name": "HSE06 supercell at one k-point, with the atoms held where r²SCAN left them after a search in PBEsol, and corrected for its size", "program": "VASP 6.6.1, with our DFT code for the band gap and the permittivities, and pydefect 0.10.1 for the correction", "known_error": "Only two deep acceptors' levels were checked, which were 0.06 and 0.13 eV deeper than measured; it binds localised holes less deeply than our study in r²SCAN, by up to 2 eV in the widest gaps."}, "notes": ["Charges from +1 to −1 were calculated, in a supercell of 80 atoms whose images lie 9.8 Å apart. There, at one mean-value k-point, away from Γ, VASP relaxed nine defect structures with PBEsol, and then, with r²SCAN, the best at each charge that the defect held. A relaxation stops, often at its first step in the second functional, once it is predicted to gain under 4 meV more in the first or 8 meV in the second, and that gain is counted. One that runs out of steps may have up to 50 meV left. The size correction (after Kumagai and Oba) uses a static permittivity of 7.4 to 8.9 by axis. Of two sites it is on the one that is lowest at a charge of −1, by 0.76 eV in PBEsol. Its other charges were started only there, and on another site its levels may differ.", "Only the nearest neighbours are listed, so longer bonds may be left out.", "The remaining notes are on the crystal's structure and ground state.", "The gap in r²SCAN is typically 20 to 30% too narrow, by our tests."], "caution": "Some of these results are doubtful; see the notes after them.", "structure": {"cell": {"a": 6.062, "b": 8.327, "c": 7.759}, "sites": [["Y", "4a", 0, 0, 0.25], ["B", "4b", 0.5, 0, 0.25], ["B", "8j", 0.1199, 0.3142, 0], ["O", "8j", 0.0664, 0.1588, 0], ["O", "16k", 0.1529, 0.3997, 0.1519]], "relaxed_in": "r²SCAN", "starting_structure": "a calculated one from the Materials Project"}, "values": {"host_band_gap_eV": 6.93, "stable_charges": [0, -1], "further_charges_may_be_stable": true, "transition_levels": [{"charges": "0/-1", "above_valence_band_eV": 0.67, "below_conduction_band_eV": 6.26}]}, "ground_state": {"method": "r²SCAN", "program": "our DFT code", "energy_above_hull_meV_per_atom": 0, "magnetic_order": "none"}, "notes_on_the_results": {"notes": ["VASP then ran HSE06 on three of the defect's structures and on the perfect cell, with the atoms held. Those are the states that were stable in r²SCAN or might become so, and the hybrid hasn't tested any other charge. The valence-band top is the perfect cell's highest level, moved by r²SCAN's step from its k-point to the true top, and the gap of 6.9 eV is HSE06's by our DFT code.", "As the Fermi level rises through the gap, the defect's charge goes from 0 to −1. (0/−1) lies 0.67 eV above the valence-band top and 6.26 eV below the conduction-band bottom. No positive state was found to be stable in the gap (but no starting structure put a second hole into the first one's distortion).", "Counting from the valence-band top, the study from r²SCAN's energies, in the same gap, has (0/−1) at 1.47 eV. That study's energy at a charge of 0 isn't plain r²SCAN's, whose self-interaction tends to spread a carrier. The trapped hole's energy is taken from its orbital, as calculated in the same structure without that carrier.", "At a charge of −1, it has 4 O at 1.60 Å, where B had 4 O at 1.46 Å. At a charge of 0, with one unpaired electron and 58% of the atoms' spin on one O, it has 4 O at 1.56 to 1.68 Å, where B had 4 O at 1.46 Å.", "With self-interaction taken out, the study in r²SCAN traps a hole 1.47 eV from the valence-band top, at a charge of 0. Methods can differ by half an eV or more on such a carrier, even on one structure.", "HSE06 often makes so wide a gap too narrow, by a few tenths of an eV or, in the widest, by over 2 eV, so levels may lie further from one edge or both than is given, and one just inside the true gap may be missed.", "Another form of this crystal is 1 meV per atom lower, so this one may be unstable to a distortion that this supercell can't hold.", "The remaining notes are on the crystal's structure and ground state.", "The crystal's relaxation began in space group C2/c with 20 atoms in the primitive cell, and ended within 0.03 Å of the higher symmetry of space group Ibam."]}, "run_times": {"this_property": ["Our DFT code, r²SCAN single point (20 atoms, 45 k-points): 13 s on 4 vCPUs (Intel Xeon).", "Our DFT code, r²SCAN single point (20 atoms, 6×6×6 k-mesh): 7 s on 16 vCPUs (AMD EPYC).", "Our DFT code, HSE06 single point with band energies (20 atoms, 3×3×3 k-mesh, bands at 1 k-point): 21 s on 16 vCPUs (AMD EPYC).", "Our DFT code, r²SCAN single point with band energies (20 atoms, 100 k-points, bands at 4 k-points): 10 s on 4 vCPUs (Intel Xeon).", "Our DFT code, r²SCAN DFPT Γ-point phonons, permittivity and Born charges with their ground state (20 atoms, 45 k-points, further k-points of its own for the field's response): 19 s on 16 vCPUs (AMD EPYC).", "pydefect, finite-size charge corrections, 15 runs: 2 to 4 s each on 4 vCPUs, summing to 41 s.", "Its runs, timed or not, include those on the perfect crystal, and the semilocal search for the defect's structures."]}}